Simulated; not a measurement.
{"formula": "La14ScAl", "space_group": "P4/mmm", "property": "electric field gradients and quadrupole couplings", "method": {"name": "r²SCAN", "program": "dft", "known_error": "In our tests on 74 crystals, 83 quadrupole couplings of various elements lay typically 10% from the measured ones, and within 25% four times in five, though small ones can be far off."}, "notes": ["The gradients are for atoms at rest. Vzz is the tensor's principal value of largest size. A coupling is the size of eQVzz/h, for the isotope's tabulated quadrupole moment Q (Stone, IAEA, INDC(NDS)-0833, 2021). A site's number counts its element's sites in the structure's order."], "caution": "Some of these results are doubtful; see the notes after them.", "values": {"sites": {"La1": {"Vzz_1e21_V_per_m2": 0.03}, "La2": {"Vzz_1e21_V_per_m2": 1.16, "asymmetry": 0.0, "isotope": "139La", "quadrupole_coupling_size_MHz": 5.77, "highest_NQR_line_MHz": 1.24}, "La3": {"Vzz_1e21_V_per_m2": 11.1, "asymmetry": 0.49, "isotope": "139La", "quadrupole_coupling_size_MHz": 55.2, "highest_NQR_line_MHz": 11.5}, "La4": {"Vzz_1e21_V_per_m2": -3.26, "asymmetry": 0.39, "isotope": "139La", "quadrupole_coupling_size_MHz": 16.3, "highest_NQR_line_MHz": 3.43}, "La5": {"Vzz_1e21_V_per_m2": 7.03, "asymmetry": 0.67, "isotope": "139La", "quadrupole_coupling_size_MHz": 35.0, "highest_NQR_line_MHz": 7.15}, "Sc": {"Vzz_1e21_V_per_m2": -0.51, "asymmetry": 0.0, "isotope": "45Sc", "quadrupole_coupling_size_MHz": 2.69, "highest_NQR_line_MHz": 0.577}, "Al": {"Vzz_1e21_V_per_m2": -0.01}}}, "structure": {"cell": {"a": 7.258, "c": 10.474}, "sites": [["La", "1a", 0, 0, 0], ["La", "1c", 0.5, 0.5, 0], ["La", "2e", 0, 0.5, 0.5], ["La", "2f", 0, 0.5, 0], ["La", "8r", 0.2558, 0.2558, 0.2615], ["Sc", "1b", 0, 0, 0.5], ["Al", "1d", 0.5, 0.5, 0.5]], "relaxed_in": "r²SCAN", "starting_structure": "a calculated one from the Alexandria database"}, "ground_state": {"method": "r²SCAN", "program": "dft", "energy_above_hull_meV_per_atom": 45, "magnetic_order": "none"}, "notes_on_the_results": {"notes": ["By Löwdin's projections, Al's p orbital along the axis of Vzz holds 0.73 electrons, and the two across it 0.75 each on average. These counts move charge from anions to cations, so they compare only between sites with like neighbours, and to about 0.03 electron. In our tests an imbalance of under 0.2 electron followed the gradient poorly.", "At La1, La2, La3, La4, La5 and Sc, a coarser mesh of k-points may change the gradient by up to a quarter, or by 0.04 × 10²¹ V/m² where it is small.", "At La1 the asymmetry comes out as 0.00, and 139La's coupling and highest NQR line as 0.155 and 0.033 MHz. Only Vzz is given as a value, and it shows only that the gradient is near zero, since in a metal so small a one may be mostly the k-mesh's noise.", "At Al the asymmetry comes out as 0.00, with Vzz along c, and 27Al's coupling and highest NQR line as 0.031 and 0.009 MHz. Only Vzz is given as a value, and it shows only that the gradient is near zero, since in a metal so small a one may be mostly the k-mesh's noise."]}, "run_times": {"this_property": ["r²SCAN single point with electric field gradients (16 atoms, 384 k-points): 18 s on 16 vCPUs (AMD EPYC).", "r²SCAN single point with electric field gradients (16 atoms, 150 k-points): 22 s on 4 vCPUs (AMD EPYC).", "r²SCAN single point (16 atoms, 392 k-points): 27 s on 16 vCPUs (AMD EPYC).", "Together these used 13 vCPU-minutes."]}}